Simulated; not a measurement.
{"formula": "Rb3Dy3PaS8", "space_group": "R-3m", "property": "electric field gradients and quadrupole couplings", "method": {"name": "r²SCAN+rVV10", "program": "our DFT code", "known_error": "In our tests on 74 crystals, none a known magnet or with a U, 83 quadrupole couplings lay typically 10% from the measured ones, but small ones can be far off, and in four salts with nearly degenerate d orbitals Fe's Mössbauer splittings were mostly 1.6 to 3 times too large."}, "notes": ["The gradients are for atoms at rest. Vzz is the tensor's principal value of largest size. A coupling is the size of eQVzz/h, for the isotope's tabulated quadrupole moment Q (Stone, IAEA, INDC(NDS)-0833, 2021). A site's number counts its element's sites in the structure's order.", "Spin–orbit coupling is left out, which can move the gradients at and beside Pa. In our tests it moved some heavy elements' by next to nothing, and Bi's in Bi₂Se₃ by over half.", "The gradients are those of the magnetic state, whose order, uneven filling of the orbitals or slight distortion can give a site a gradient or an asymmetry that the structure's symmetry forbids. Where it makes a site's atoms differ, the largest is given. An NQR line leaves out the hyperfine field of that order, which would split it.", "Any hyperfine field from the 4f moments of Dy is left out.", "The remaining notes are on the crystal's structure and ground state.", "Few compounds of Pa have been made, so a missing competing phase is likelier than usual.", "Dy is calculated as trivalent, with its 4f electrons held in the core, so their moment and levels are left out. Its PAW file is pslibrary's, regenerated with an added f projector that was set by agreement with VASP.", "A partly filled 5f shell has several states in r²SCAN, and a calculation can end in one that is up to 0.1 eV per atom above the lowest, with another gap and another ranking of the magnetic orders.", "r²SCAN puts the filled 5f levels of protactinium too high and the empty ones too low, so the real gap may be much wider than r²SCAN's.", "r²SCAN+rVV10 can choose the wrong magnetic order, or give one to a crystal that really has none."], "caution": "The crystal's structure or ground state is in some doubt; see the notes after the results.", "structure": {"cell": {"a": 8.046, "c": 23.121}, "sites": [["Rb", "9d", 0.5, 0, 0.5], ["Dy", "9e", 0.5, 0, 0], ["Pa", "3a", 0, 0, 0], ["S", "6c", 0, 0, 0.2696], ["S", "18h", 0.1662, 0.8338, 0.0635]], "relaxed_in": "r²SCAN+rVV10", "starting_structure": "a calculated one from the Alexandria database"}, "values": {"sites": {"Rb": {"Vzz_1e21_V_per_m2": -6.02, "asymmetry": 0.47, "Vzz_axis": "along c", "isotope": "87Rb", "quadrupole_coupling_size_MHz": 19.4, "highest_NQR_line_MHz": 10.1}, "Dy": {"Vzz_1e21_V_per_m2": null}, "Pa": {"Vzz_1e21_V_per_m2": null}, "S1": {"Vzz_1e21_V_per_m2": 0.21, "asymmetry": 0.0, "isotope": "33S", "quadrupole_coupling_size_MHz": 0.348, "highest_NQR_line_MHz": 0.174}, "S2": {"Vzz_1e21_V_per_m2": -1.14, "asymmetry": 0.15, "isotope": "33S", "quadrupole_coupling_size_MHz": 1.92, "highest_NQR_line_MHz": 0.961}}}, "ground_state": {"method": "r²SCAN+rVV10", "program": "our DFT code", "energy_above_hull_meV_per_atom": 11, "magnetic_order_without_4f_moments": "antiferromagnetic", "kind_of_order_is_decided_in_this_method": false}, "notes_on_the_results": {"notes": ["In 10²¹ V/m², Vzz comes out as +4.93 (asymmetry 0.03) at Dy. That isn't given as a value, since the 4f electrons are frozen as a round shell, which leaves out their own gradient.", "In 10²¹ V/m², Vzz comes out as +14.8 (asymmetry 0.00) at Pa. That isn't given as a value, since the f shell may be partly filled, and this calculation can't be relied on for which of its orbitals are filled.", "The remaining notes are on the crystal's structure and ground state.", "The ground state's moments on protactinium are the spins alone, without the orbital moments that spin–orbit coupling brings. The real moments on protactinium, and their order, may be quite different, or they may vanish.", "The magnetic order is undecided, since the lowest states are too close to rank with confidence. The spins lie 8.0 Å or more apart and hardly couple, so they would be paramagnetic at all but the lowest temperatures.", "The gap depends on the order: in r²SCAN+rVV10 and on the same k-points, another state, with a net moment of 1.0 μB per formula unit, has a gap that is 0.06 eV narrower."]}, "run_times": {"this_property": ["Our DFT code, r²SCAN+rVV10 single point with electric field gradients (30 atoms, 64 k-points, spin-polarised): 2.1 min on 16 vCPUs (Intel Xeon)."]}}